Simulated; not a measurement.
{"formula": "K2MnCl6", "space_group": "Fm-3m", "property": "relaxed structure and formation energy", "method": {"name": "r²SCAN+U (U = 1.7 eV on Mn)", "program": "dft", "known_error": "On oxides and halides with a U in our tests, it missed measured formation enthalpies by 0.03 eV per atom and volumes by 1% on average. Its competing phases and elements may have used one too. Put on one zero, their energies agreed within 0.13 meV per atom in nine of ten, but about one magnetic run in fifty ended in another state."}, "notes": ["A learned potential took the relaxation's first steps, and DFT finished it. No distortion of lower symmetry was looked for, except any that an order of spins or orbitals brings, so the crystal may be unstable against one.", "The hull is built from a list of measured and predicted phases of these elements, in the same method. Most of those were relaxed by a learned potential and then loosely by DFT, which in a few left the potential's cell as it was.", "The energies of the metals with a U, and of O₂, F₂ and Cl₂, each have a shift that is fitted to measured formation enthalpies.", "The formation energy is relative to bcc K, Mn's fitted energy and Cl₂'s fitted energy.", "Our list of phases has no other structure of this formula, so none was compared.", "Its gap is called direct or indirect in the zone of the magnetic cell, which is twice as large as the crystal's primitive cell and folds its bands.", "In our tests on five chlorides and bromides, the gap in r²SCAN with a U was up to 1.5 eV too narrow.", "r²SCAN+U can choose the wrong magnetic order, or give one to a crystal that really has none."], "values": {"formation_energy_eV_per_atom": -1.623, "energy_above_hull_meV_per_atom": 0, "band_gap_eV": 1.09, "gap_is_direct": false, "least_direct_gap_eV": 1.12, "density_g_per_cm3": 2.51, "volume_Å3_per_atom": 25.44, "magnetic_order": "antiferromagnetic", "kind_of_order_is_decided_in_this_method": true, "net_moment_μB_per_formula_unit": 0.0, "dimensions_of_bonding": 3, "is_polar": false, "nearest_neighbours_Å": {"Mn–Cl": 2.29, "K–Cl": 3.44}, "neighbours": {"K": "12 Cl at 3.44 Å [KCl₁₂ cuboctahedron]", "Mn": "6 Cl at 2.29 Å [MnCl₆ octahedron]", "Cl": "1 Mn at 2.29 Å and 4 K at 3.44 Å"}, "lowest_mixture_of_other_formulas": [{"formula": "K4Mn3Cl12", "space_group": "I4_1/amd", "share_of_atoms": 0.704, "formation_energy_eV_per_atom": -1.764, "structure_is_by_analogy": true}, {"formula": "KCl3", "space_group": "Pnma", "share_of_atoms": 0.296, "formation_energy_eV_per_atom": -1.182, "structure_is_from": "our own calculations"}], "energy_above_that_mixture_meV_per_atom": -31}, "measured": ["Measured at an unlisted temperature: a = 9.645 Å (Moews, Inorganic Chemistry 5, 5, 1966; COD 4344121). The relaxed volume is 2.1% larger. In the measured cell, the relaxed fractional coordinates put every atom within 0.01 Å of its measured place.", "Measured: density 2.56 g/cm³ (K2PtCl6 type, powder, X-ray density).", "Measured: volume 24.92 Å³/atom (diffraction)."], "structure": {"cell": {"a": 9.711}, "sites": [["K", "8c", 0.25, 0.25, 0.25], ["Mn", "4a", 0, 0, 0], ["Cl", "24e", 0.2359, 0, 0]], "relaxed_in": "r²SCAN+U (U = 1.7 eV on Mn)", "before_relaxation": {"source": "a measured one from the Crystallography Open Database", "space_group": "Fm-3m", "cell": {"a": 9.645}, "sites": [["K", "8c", 0.25, 0.25, 0.25], ["Mn", "4a", 0, 0, 0], ["Cl", "24e", 0.236, 0, 0]]}}, "notes_on_the_results": {"notes": ["The relaxed crystal is itself among the listed phases, one from the Materials Project, and the Materials Project or the COD lists a sample in its space group.", "Occupations of the d shells' natural orbitals, out of 1 for each spin, with U = 1.7 eV on Mn: Mn, majority 1.00 × 3, 0.64 × 2 and minority 0.32 × 2, 0.09 × 3."]}, "run_times": {"relaxation_and_ground_state": ["r²SCAN+U single point, 7 runs (spin-polarised): from 7 s (9 atoms, 108 k-points, light settings) to 18 s (18 atoms, 54 k-points, light settings) on 4 vCPUs (AMD EPYC), summing to 72 s.", "r²SCAN+U single point (18 atoms, 108 k-points, spin-polarised): 8 s on 16 vCPUs (AMD EPYC).", "r²SCAN+U relaxation, 2 runs (9 atoms, spin-polarised): 11 s (5×5×5 k-mesh, 2 steps) and 12 s (4×4×4 k-mesh, 5 steps) on 4 vCPUs (AMD EPYC).", "r²SCAN+U single point with band energies, 2 runs (18 atoms, 108 k-points, spin-polarised): 8 s (bands at 6 k-points) and 9 s (bands at 33 k-points) on 16 vCPUs (AMD EPYC).", "Together these used 13 vCPU-minutes."]}}